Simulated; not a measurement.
{"formula": "HfGe(BO3)2", "space_group": "R-3", "property": "relaxed structure and formation energy", "method": {"name": "r²SCAN", "program": "dft", "known_error": "On oxides and halides in our tests, it missed measured formation enthalpies by 0.07 eV per atom and volumes by 1% on average. Its competing phases and elements may have used any of our builds. Put on one zero, their energies agreed within 0.13 meV per atom in nine of ten, but about one magnetic run in fifty ended in another state."}, "notes": ["The values with spin–orbit coupling rest on a further run, with no atom moved. All the others leave it out.", "The hull is built from a list of measured and predicted phases of these elements, in the same method. Most of those were relaxed by a learned potential and then loosely by DFT, which in a few left the potential's cell as it was.", "In our tests the cohesive energies of 22 transition metals missed by 0.4 eV per atom on average, and a compound carries its elements' errors in proportion.", "Our list of phases has no other structure of this formula, so none was compared.", "The gap in r²SCAN is typically 20 to 30% too narrow, by our tests."], "caution": "Some of these results are doubtful; see the notes after them.", "structure": {"cell": {"a": 4.923, "c": 15.9}, "sites": [["Ge", "3a", 0, 0, 0], ["Hf", "3b", 0, 0, 0.5], ["B", "6c", 0, 0, 0.2444], ["O", "18f", 0.0383, 0.4058, 0.9108]], "relaxed_in": "r²SCAN", "before_relaxation": {"source": "a guess, made by putting other elements into a known structure and scaling its cell", "space_group": "R-3", "cell": {"a": 4.946, "c": 16.345}, "sites": [["Ge", "3a", 0, 0, 0], ["Hf", "3b", 0, 0, 0.5], ["B", "6c", 0, 0, 0.2386], ["O", "18f", 0.0355, 0.4324, 0.9063]]}}, "values": {"formation_energy_eV_per_atom": -2.556, "energy_above_hull_meV_per_atom": 149, "cohesive_energy_eV_per_atom": 6.52, "band_gap_eV": 4.03, "gap_is_direct": false, "least_direct_gap_eV": 4.14, "density_g_per_cm3": 5.5, "volume_Å3_per_atom": 11.12, "magnetic_order": "none", "formation_energy_with_spin_orbit_eV_per_atom": -2.554, "band_gap_with_spin_orbit_eV": 4.01, "least_direct_gap_with_spin_orbit_eV": 4.12, "dimensions_of_bonding": 3, "is_polar": false, "nearest_neighbours_Å": {"B–O": 1.38, "Hf–O": 2.08, "Ge–O": 2.38}, "neighbours": {"Ge": "6 O at 2.38 Å [GeO₆ octahedron]", "Hf": "6 O at 2.08 Å [HfO₆ octahedron]", "B": "3 O at 1.38 Å", "O": "1 B at 1.38 Å, 1 Hf at 2.08 Å (B–O–Hf 126°) and 1 Ge at 2.38 Å"}, "shortest_distances_of_other_pairs_Å": {"Ge–Hf": 3.89}, "lowest_mixture_of_other_formulas": [{"formula": "HfB2O5", "space_group": "P2_1/c", "share_of_atoms": 0.8, "formation_energy_eV_per_atom": -3.04, "structure_is_from": "the Materials Project"}, {"formula": "GeO2", "space_group": "P4_2/mnm", "share_of_atoms": 0.15, "formation_energy_eV_per_atom": -1.818, "structure_is_from": "the Materials Project"}, {"formula": "Ge", "share_of_atoms": 0.05}], "energy_above_that_mixture_meV_per_atom": 149}, "notes_on_the_results": {"notes": ["DFT reaches this structure both by itself and after a learned potential has taken the relaxation's first steps. Its relaxation looked for no distortion of lower symmetry, except any that an order of spins or orbitals brings. A separate calculation of its harmonic phonons, in the same method, gave an imaginary mode. That may mean that the crystal would distort at 0 K. These values are for the structure as given.", "Through its 6 O, Ge shares corners with 6 Hf and 6 B. Through its 6 O, Hf shares corners with 6 Ge and 6 B. Through its 3 O, B shares corners with 3 Ge and 3 Hf.", "The formation energy is relative to hcp Hf, diamond Ge, α-rhombohedral B and O₂ molecules.", "No moments survive from a start with parallel spins.", "The band gap is indirect, from a point near k = (0.22, 0.13, 0.56) to the zone-boundary point k = (0.5, 0, 0.5). The least direct gap lies at a point near k = (0.36, 0.08, 0.62). Here k is in the reciprocal axes of the conventional cell."]}, "run_times": {"relaxation_and_ground_state": ["The learned potential PET-MAD, first guess at the structure, which DFT may not use (10 atoms): 17 s on 4 vCPUs (AMD EPYC).", "r²SCAN single point, 3 runs (10 atoms): from 7 s (4×4×4 k-mesh) to 10 s (98 k-points, spin-polarised) on 4 vCPUs (AMD EPYC), summing to 26 s.", "r²SCAN relaxation, 3 runs (10 atoms): from 10 s (4×4×4 k-mesh, 5 steps) to 15 s (98 k-points, 7 steps) on 4 vCPUs (AMD EPYC), summing to 37 s.", "r²SCAN relaxation (10 atoms, 432 k-points, 2 steps): 9 s on 16 vCPUs (AMD EPYC).", "r²SCAN single point with band energies, 2 runs (10 atoms, 98 k-points): 11 s (bands at 66 k-points) and 16 s (bands at 140 k-points) on 4 vCPUs (AMD EPYC).", "r²SCAN+SOC single point with band energies (10 atoms, 4×4×4 k-mesh, bands at 12 k-points): 13 s on 4 vCPUs (AMD EPYC).", "Together these used 10 vCPU-minutes."]}}